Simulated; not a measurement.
{"formula": "HfCo4Zn", "space_group": "F-43m", "property": "optical response and colour of a metal", "method": {"name": "r²SCAN", "program": "dft", "known_error": "In our tests on 21 metals, its reflectance near 633 nm missed the measured one by 4 percentage points in the median, but by 19 to 28 in copper, TiN and AuAl₂, and in an earlier test by 38 in VN."}, "notes": ["The spectrum is that of independent particles, without local fields or spin–orbit coupling. The free electrons' damping isn't calculated, but taken as 0.1 eV. The transitions between bands are smeared by 0.1 eV, and their lifetimes, which would smooth peaks and dips, are left out.", "A reflectance is a flat surface's at normal incidence, and the colour is that of its mirror reflection in daylight. They and ε are means over polarisations. The film is free-standing and has that mean ε, and the sunlight is AM1.5G. The sphere is far smaller than the wavelength, and a value for a range is a mean over photon energy. The dip is the lowest clear local minimum from 390 to 750 nm, and its place is only rough.", "These are the figures of the magnetic order that is given, and can change much with that order. The plasma energy and colour can be far off if the moments are false.", "The lowest plasmon is taken as the first energy at which ε₁ rises through zero with an ε₂ under 2, or under 5 if that zero is sharp. The strongest peak of energy loss can lie far higher. Over 8 eV ε₁ often grazes zero, so the plasmon can be many eV wide, and another zero could have counted. Its energy hasn't been tested against measurement.", "The remaining notes are on the crystal's structure and ground state.", "r²SCAN puts the magnetic metals Cr, Fe and Co too low in energy beside many of their compounds, so one that has been made can seem unstable, most of all where that element is among its competing phases.", "r²SCAN can give a metal moments that are too large, or that the real one lacks, and can choose the wrong order."], "values": {"unscreened_plasma_energy_of_free_electrons_eV": 3.79, "lowest_plasmon_eV": 16.11, "interband_onset_eV": null, "reflectance_percent": {"450 nm": 52, "550 nm": 57, "633 nm": 60, "650 nm": 60}, "permittivity_at_633_nm": {"ε1": -4.8, "ε2": 23}, "dip_in_reflectance": {"wavelength_nm": 480, "reflectance_percent": 50}, "interband_ε2": {"0.5 eV": 85, "0.75 eV": 81, "1 eV": 56, "1.25 eV": 37, "1.5 eV": 23, "2 eV": 22, "3 eV": 16, "5 eV": 10}, "plasmonic_quality_−ε1/ε2_at_633_nm": 0.2, "colour_CIELAB": {"L*": 80, "a*": 2, "b*": 5, "C*": 5}, "sunlight_absorbed_by_an_opaque_piece_percent": 37, "daylight_through_a_10_nm_film_percent": 23, "absorption_of_a_small_sphere_in_water_um2_per_um3": {"400 to 700 nm": 14, "700 to 1350 nm": 4.5}, "mean_interband_ε2_from_800_to_2500_nm": 56}, "structure": {"cell": {"a": 6.747}, "sites": [["Hf", "4a", 0, 0, 0], ["Co", "16e", 0.6253, 0.6253, 0.6253], ["Zn", "4c", 0.25, 0.25, 0.25]], "relaxed_in": "r²SCAN", "starting_structure": "a calculated one from the Open Quantum Materials Database"}, "ground_state": {"method": "r²SCAN", "program": "dft", "energy_above_hull_meV_per_atom": 9, "magnetic_order": "ferromagnetic"}, "notes_on_the_results": {"notes": ["The mean ε₁ first rises through zero at 2.62 eV, but with an ε₂ of 16 that is too damped to count as a plasmon. The lowest zero that is sharp, or has little loss, is the plasmon at 16.11 eV.", "The mean ε₂ of the transitions between bands is already over 1 at 0.3 eV, the lowest energy that is looked at, so no onset is given. A clear window, in which it stays under 1 just above the plasmon, is looked for only where the plasmon lies under 5 eV.", "The absorption of a small sphere of it in water has no strong, clear peak between 0.5 and 5 eV, but rises to 52 μm² per μm³ by 5 eV. The sphere's plasmon needs ε₁ near −3.5 and a small ε₂."]}, "run_times": {"this_property": ["r²SCAN single point with independent-particle optics (6 atoms, 11×11×11 k-mesh, 107 bands, k·p interpolation between the k-points, spin-polarised): 1.7 min on 4 vCPUs (AMD EPYC)."]}}